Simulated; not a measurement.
{"formula": "C13H14FeO5", "space_group": "P-1", "property": "relaxed structure and formation energy", "method": {"name": "r²SCAN+rVV10", "program": "dft", "known_error": "On molecular and organic crystals with hydrogen in our tests, none with a Hubbard U, it put 14 formation energies 0.1 eV per atom below their measured enthalpies, and made volumes 5% too small, on average. Its competing phases and elements may have used any of our builds. Put on one zero, their energies agreed within 0.13 meV per atom in nine of ten, but about one magnetic run in fifty ended in another state."}, "notes": ["The hull is built from a list of measured and predicted phases of these elements, in the same method. Most of those were relaxed by a learned potential and then loosely by DFT, which in a few left the potential's cell as it was.", "In our tests the cohesive energies of 22 transition metals missed by 0.4 eV per atom on average, and a compound carries its elements' errors in proportion.", "The formation energy leaves out zero-point energy, which matters with so much hydrogen.", "The cohesive energy is relative to free atoms, and not to free molecules.", "An organic compound can lie far above the hull and still keep, since its bonds change only over high barriers.", "The groups are judged by their atoms' distances, and leave out bonds to metals.", "A label such as H1 counts that element's sites, in the structure's order.", "Our list of phases has no other structure of this formula, so none was compared.", "In a crystal of molecules, the gap in r²SCAN+rVV10 was typically 35 to 45% narrower than by G₀W₀ in our tests."], "values": {"formation_energy_eV_per_atom": -0.322, "energy_above_hull_meV_per_atom": 218, "cohesive_energy_eV_per_atom": 4.93, "band_gap_eV": 3.94, "gap_is_direct": true, "least_direct_gap_eV": 3.94, "density_g_per_cm3": 1.64, "volume_Å3_per_atom": 9.41, "magnetic_order": "none", "covalent_groups_of_non_metals_per_formula_unit": {"C10H14O2": 1, "CO": 3}, "dimensions_of_bonding": 0, "is_polar": false, "nearest_neighbours_Å": {"H–C": 1.08, "C–O": 1.15, "C–C": 1.41, "Fe–C": 1.76}, "neighbours": {"Fe": "7 C (3 at 1.76 and 4 at 2.04 to 2.11 Å)", "H1, H2, H3, H4, H5, H6, H7, H8, H9, H10, H11, H12, H13 and H14": "1 C at 1.08 to 1.10 Å", "C1, C3 and C6": "1 O at 1.15 Å and 1 Fe at 1.76 Å (O–C–Fe 177°)", "C2, C8 and C9": "3 H at 1.09 Å and 1 C at 1.49 to 1.54 Å", "C4, C11 and C13": "1 H at 1.08 to 1.09 Å, 2 C at 1.41 to 1.52 Å (C–C–C 114 to 120°) and 1 Fe at 2.05 to 2.11 Å", "C5": "4 C at 1.52 to 1.55 Å", "C7": "2 H at 1.09 and 1.10 Å (106° apart) and 2 C at 1.51 and 1.55 Å (C–C–C 112°)", "C10": "1 O at 1.40 Å, 2 C at 1.41 and 1.42 Å and 1 Fe at 2.04 Å", "C12": "2 O at 1.20 and 1.37 Å and 1 C at 1.49 Å", "O1, O2, O3 and O4": "1 C at 1.15 to 1.20 Å", "O5": "2 C at 1.37 and 1.40 Å (116° apart)"}, "lowest_mixture_of_other_formulas": [{"formula": "C", "share_of_atoms": 0.343}, {"formula": "H2O", "space_group": "R-3", "share_of_atoms": 0.333, "formation_energy_eV_per_atom": -1.067, "structure_is_from": "the Materials Project"}, {"formula": "CH4", "space_group": "I-43m", "share_of_atoms": 0.253, "formation_energy_eV_per_atom": -0.258, "structure_is_from": "the Materials Project"}, {"formula": "Fe3O4", "space_group": "Fd-3m", "share_of_atoms": 0.071, "formation_energy_eV_per_atom": -1.677, "structure_is_from": "the Materials Project"}], "energy_above_that_mixture_meV_per_atom": 218}, "structure": {"cell": {"a": 5.992, "b": 7.369, "c": 14.678, "alpha": 78.05, "beta": 89.88, "gamma": 78.69}, "sites": [["Fe", "2i", 0.1358, 0.1479, 0.2318], ["H", "2i", 0.05, 0.2947, 0.5175], ["H", "2i", 0.054, 0.7879, 0.2268], ["H", "2i", 0.1487, 0.3176, 0.6278], ["H", "2i", 0.1701, 0.0908, 0.6023], ["H", "2i", 0.1775, 0.9658, 0.4659], ["H", "2i", 0.1705, 0.387, 0.9601], ["H", "2i", 0.2297, 0.4851, 0.352], ["H", "2i", 0.3243, 0.5075, 0.4625], ["H", "2i", 0.3284, 0.1533, 1.0066], ["H", "2i", 0.427, 0.1645, 0.3761], ["H", "2i", 0.4411, 0.8169, 0.4608], ["H", "2i", 0.3909, 0.9263, 0.7675], ["H", "2i", 0.4686, 0.3448, 0.9889], ["H", "2i", 0.4846, 0.5679, 0.3626], ["C", "2i", 0.0364, 0.8451, 0.8663], ["C", "2i", 0.0635, 0.2321, 0.5921], ["C", "2i", 0.0665, 0.7722, 0.691], ["C", "2i", 0.1587, 0.8524, 0.2659], ["C", "2i", 0.1739, 0.7746, 0.3709], ["C", "2i", 0.2167, 0.3631, 0.1818], ["C", "2i", 0.2919, 0.9019, 0.418], ["C", "2i", 0.313, 0.5713, 0.388], ["C", "2i", 0.3329, 0.2899, 0.9612], ["C", "2i", 0.3546, 0.9046, 0.2213], ["C", "2i", 0.3683, 0.0562, 0.348], ["C", "2i", 0.3855, 0.2651, 0.8648], ["C", "2i", 0.4688, 0.0153, 0.2648], ["O", "2i", 0.1521, 0.8473, 0.9284], ["O", "2i", 0.1913, 0.7177, 0.6385], ["O", "2i", 0.2697, 0.5015, 0.1459], ["O", "2i", 0.2763, 0.3466, 0.7943], ["O", "2i", 0.4195, 0.8677, 0.1345]], "relaxed_in": "r²SCAN+rVV10", "before_relaxation": {"source": "a measured one from the Crystallography Open Database", "space_group": "P-1", "cell": {"a": 6.126, "b": 7.502, "c": 15.018, "alpha": 77.69, "beta": 89.27, "gamma": 78.46}, "sites": [["Fe", "2i", 0.1353, 0.1451, 0.2325], ["H", "2i", 0.0449, 0.2885, 0.5277], ["H", "2i", 0.0697, 0.8009, 0.2331], ["H", "2i", 0.1268, 0.3106, 0.6248], ["H", "2i", 0.1494, 0.1077, 0.6035], ["H", "2i", 0.1799, 0.9623, 0.4556], ["H", "2i", 0.2036, 0.3773, 0.957], ["H", "2i", 0.2476, 0.5009, 0.3548], ["H", "2i", 0.3247, 0.522, 0.4528], ["H", "2i", 0.3302, 0.1673, 0.9968], ["H", "2i", 0.4153, 0.1471, 0.37], ["H", "2i", 0.417, 0.8271, 0.4535], ["H", "2i", 0.4179, 0.9332, 0.7638], ["H", "2i", 0.4649, 0.3329, 0.9819], ["H", "2i", 0.4672, 0.5808, 0.3653], ["C", "2i", 0.0331, 0.846, 0.8653], ["C", "2i", 0.0574, 0.2336, 0.5932], ["C", "2i", 0.071, 0.7739, 0.6915], ["C", "2i", 0.16, 0.8535, 0.2669], ["C", "2i", 0.1754, 0.7761, 0.3699], ["C", "2i", 0.2133, 0.3622, 0.1824], ["C", "2i", 0.2873, 0.9038, 0.4153], ["C", "2i", 0.3165, 0.5768, 0.3873], ["C", "2i", 0.3439, 0.287, 0.9579], ["C", "2i", 0.3516, 0.9057, 0.2225], ["C", "2i", 0.3643, 0.0551, 0.3457], ["C", "2i", 0.3941, 0.2618, 0.8633], ["C", "2i", 0.4629, 0.0142, 0.2641], ["O", "2i", 0.143, 0.8459, 0.9265], ["O", "2i", 0.1961, 0.7206, 0.6411], ["O", "2i", 0.2637, 0.4984, 0.1473], ["O", "2i", 0.2863, 0.3413, 0.7952], ["O", "2i", 0.4149, 0.8697, 0.1363]]}}, "measured": ["Measured at 100 K: a = 6.126 Å, b = 7.502 Å, c = 15.018 Å, α = 77.69°, β = 89.27° and γ = 78.46° (Romanski et al., Dalton transactions, 2012; COD 7020143). The relaxed volume is 5.9% smaller. In the measured cell, the relaxed fractional coordinates put every atom but H within 0.09 Å of its measured place, and every H within 0.21 Å. A measured place of H is often rough, above all where it was found with X-rays, which hardly see H and put it too near the atom that it is bonded to."], "notes_on_the_results": {"notes": ["DFT reaches this structure both by itself and after a learned potential has taken the relaxation's first steps. No distortion of lower symmetry was looked for, except any that an order of spins or orbitals brings, so the crystal may be unstable against one.", "Its volume ends 6% smaller than in the measured structure from which it began. The calculation leaves out thermal and zero-point expansion.", "The strongest bonds, judged by their lengths, form separate FeH₁₄C₁₃O₅ groups, and the shortest contact between those is H–H at 2.35 Å. Between atoms other than H it is C–O at 2.92 Å.", "The formation energy is relative to ferromagnetic bcc Fe, H₂ molecules, graphite and O₂ molecules.", "No moments survive from a start with parallel spins.", "The band gap is direct, at the zone-boundary point k = (0.5, 0.5, 0). The conduction bands are as low at a point near k = (0.23, 0.43, 0.08), to within 0.01 eV. Here k is in the reciprocal axes of the conventional cell."]}, "run_times": {"relaxation_and_ground_state": ["The learned potential PET-OMat, first guess at the structure, which DFT may not use (66 atoms): 41 s on 4 vCPUs (AMD EPYC).", "r²SCAN+rVV10 single point, 2 runs (66 atoms, 18 k-points, spin-polarised): 18 to 19 s each on 16 vCPUs (AMD EPYC).", "r²SCAN+rVV10 relaxation, 5 runs (66 atoms): from 12 s (18 k-points, 2 steps) to 35 s (18 k-points, 14 steps) on 16 vCPUs, summing to 2.0 min.", "r²SCAN+rVV10 single point with band energies, 2 runs (66 atoms, 18 k-points): 24 s (bands at 52 k-points) and 41 s (bands at 83 k-points) on 16 vCPUs.", "Together these used 61 vCPU-minutes."]}}